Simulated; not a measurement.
{"material": "amorphous SiO₂/largely crystalline HfO₂ with an oxide layer of 75% Sr and 25% Sc", "family": "dipole layers between amorphous silica and largely crystalline hafnia", "design": {"dopant": "Sc", "codopant": "Sr", "share": 75}, "added_cations_1e14_per_cm2": {"Sc": 1.81, "Sr": 5.44}, "method": "Learned potentials made this structure. NEP89 quenched the two films, and PET-MAD relaxed them, and then, with every mass set to 25 u, melted the middle of the stack at 5000 K, held it at 3200 K for 4.5 ps, cooled it to 1400 K in 9 ps and then to 100 K, and relaxed it. r²SCAN at 500 eV (PAW, Γ point, dipole correction) then relaxed it for up to 12 steps, towards 0.12 eV/Å. Atoms tagged 0 stayed where the potentials put them, and those tagged 2 moved as one body. The undoped stacks' and crystalline oxides' values were calculated beforehand in the DFT code, with the same PAW files. A threshold shift is the vacuum step of a blank, which is the same stack with a layer of HfO₂, less this stack's.", "check_against_measurements": "This method missed its check: for six elements, differences between mean shifts were 0.32 V off, where 0.25 was allowed and predicting no change gives 0.44. That supports a large change's direction, and not its size. The other quantities are unchecked. Measured with Sc alone, in other stacks: −0.05 V for a whole film of its oxide, with fixed charge taken out (Adachi et al., ECS Transactions 11(4), 157, 2007). Measured with Sr alone, in other stacks: the most negative of five caps of unknown dose (Kirsch et al., Applied Physics Letters, 2008), whose shifts were 0.25 to 0.6 V in size (Sivasubramani et al., VLSI Symposium 2007).", "limits": "There is no silicon channel, gate metal or fixed charge, and the layer was put at the interface by hand. The potentials have no explicit long-range electrostatics. PET-MAD's energies favour large dipoles more than r²SCAN's do, so it probably exaggerates differences between layers. The slab's free faces can set its gap. The melt's height is fixed by an assumed volume for each oxide, which the added thickness mostly repeats.", "note": "This is one small glass. Its step scatters from glass to glass by 0.6 to 1.2 V, depending on the layer, so only the mean of many is a prediction. A state's shares are as the DFT code divides it among the atoms, and another division would give other shares.", "zero_of_the_shifts": "The blank only adds HfO₂ to HfO₂, which should shift nothing, yet its vacuum step lies 0.26 ± 0.05 V from that of the stack with no layer, for an unknown cause. So the zero of these shifts is unsure by about that much, and those from the blank were mostly more negative than the measured ones.", "threshold_shift_of_all_cells_V": {"mean": -0.955, "standard_error": 0.077, "cells": 127, "mean_from_the_stack_with_no_layer": -0.691}, "r2SCAN": {"vacuum_step_hafnia_less_silica_eV": -0.646, "slab_gap_eV": 4.498, "highest_filled_state_shares": {"O": 0.95, "Si": 0.0, "Hf": 0.04, "Sc": 0.0, "Sr": 0.0}, "lowest_empty_state_shares": {"O": 0.39, "Si": 0.0, "Hf": 0.6, "Sc": 0.0, "Sr": 0.0}, "threshold_shift_V": -0.724, "largest_force_left_eV_per_angstrom": 0.113, "dopants": {"Sc": {"effective_coordination_number": 5.45, "oxygen_bond_angstrom": 2.121, "share_of_its_oxygens_on_Si": 0.64, "share_of_its_oxygens_on_Hf": 0.36}, "Sr": {"effective_coordination_number": 5.77, "oxygen_bond_angstrom": 2.542, "share_of_its_oxygens_on_Si": 0.61, "share_of_its_oxygens_on_Hf": 0.57}}, "Si_O_Si_bridges": 41, "oxygens_on_one_Si": 14, "O_O_bonds": 0}, "structure_from_the_learned_potentials": {"cell_angstrom": [10.5, 10.5, 29.0], "elements": "O O Si O O O O Si Si O O Si O O O Si O O Si Si Si O O Si O O O Si O O Si Si O O O O O Si Si O O O Si Si O O Si O O Si O O O O O O O O O Si O Si Si O O O O Si Si O O Si Hf O O O Hf Hf O O O Hf O Hf O Hf Hf O O Hf Hf O O O O Hf O O O O Hf Hf O Hf Hf O O O O O O O O O Hf Hf Hf Hf O O O O O Hf O O Hf O O O O Hf O O O Hf Hf O O O Hf O O O O Sc Sr Sr O Sr O O O Sr O O O O Sc Sr Sr", "tags": "10001011101011000110110111110011001110110101000100010101111001010000100011221212111121222222212221121212211211221112122212211111111212221122122111111111111111111", "positions_angstrom": [[9.876, 2.034, 11.448], [0.514, 7.755, 8.189], [7.578, 5.099, 6.227], [5.448, 2.96, 7.582], [5.721, 0.582, 16.641], [6.96, 9.418, 6.01], [1.208, 9.541, 13.389], [10.393, 2.01, 13.007], [2.559, 0.571, 9.596], [1.35, 4.02, 5.643], [4.376, 9.417, 12.884], [0.034, 3.964, 6.627], [1.257, 1.442, 9.855], [5.805, 9.845, 10.64], [3.249, 5.728, 5.873], [6.077, 6.374, 8.481], [7.47, 6.648, 5.654], [10.139, 6.069, 10.208], [9.791, 0.699, 10.421], [3.808, 7.034, 6.637], [5.674, 2.403, 12.025], [10.015, 3.269, 13.951], [5.039, 7.69, 5.809], [0.137, 10.123, 14.537], [1.875, 7.836, 11.537], [3.67, 9.385, 15.777], [8.205, 0.22, 10.725], [5.064, 4.984, 10.863], [6.71, 7.757, 7.914], [0.316, 5.029, 7.819], [6.776, 0.473, 10.003], [4.409, 9.396, 11.277], [4.504, 6.445, 8.011], [2.979, 3.756, 7.714], [9.667, 9.087, 15.207], [3.166, 10.468, 11.007], [1.513, 1.917, 12.959], [4.164, 3.02, 8.539], [0.658, 8.776, 12.024], [0.937, 0.476, 15.624], [4.05, 3.232, 5.391], [2.105, 6.178, 9.492], [5.555, 2.891, 5.975], [4.135, 0.323, 16.277], [9.461, 0.794, 8.821], [3.743, 1.508, 8.947], [9.966, 0.881, 7.292], [0.825, 5.292, 12.522], [0.534, 10.145, 6.979], [2.902, 4.169, 6.123], [2.411, 9.718, 8.719], [6.046, 5.981, 10.055], [6.595, 4.036, 5.463], [9.698, 0.667, 13.655], [0.008, 2.388, 7.015], [0.132, 9.877, 10.974], [4.097, 2.13, 12.26], [3.746, 5.76, 11.476], [4.089, 8.038, 10.414], [0.559, 6.25, 8.83], [9.084, 4.483, 6.062], [9.991, 6.087, 11.913], [1.488, 8.949, 7.633], [4.325, 3.917, 9.87], [8.576, 0.774, 6.482], [6.12, 1.372, 5.8], [6.996, 5.216, 7.763], [7.029, 0.372, 6.736], [2.916, 6.962, 10.686], [2.605, 8.134, 6.747], [6.599, 0.377, 8.361], [6.583, 7.89, 6.29], [4.023, 0.27, 19.515], [2.946, 3.944, 17.816], [6.371, 5.459, 23.601], [1.452, 0.211, 21.795], [4.072, 3.62, 19.461], [2.563, 8.958, 22.077], [6.593, 1.935, 13.236], [9.229, 3.709, 21.597], [3.792, 1.451, 15.108], [10.441, 2.02, 16.682], [6.747, 8.601, 15.745], [9.174, 3.907, 19.462], [3.929, 1.961, 23.566], [3.946, 7.174, 19.26], [10.477, 0.207, 23.183], [3.982, 0.211, 21.601], [9.178, 1.96, 23.557], [2.566, 1.96, 22.086], [7.813, 5.458, 22.074], [9.176, 5.463, 23.553], [6.373, 8.954, 23.602], [2.873, 1.972, 20.031], [1.12, 1.959, 23.609], [5.228, 0.205, 23.186], [3.98, 3.708, 21.602], [2.504, 7.004, 17.858], [3.114, 4.872, 14.779], [6.699, 3.706, 21.794], [6.404, 5.352, 17.541], [5.226, 7.205, 23.18], [8.464, 1.983, 16.269], [5.227, 3.706, 23.187], [7.815, 1.957, 22.079], [8.014, 5.481, 20.033], [2.714, 5.408, 19.919], [1.45, 3.708, 21.796], [7.92, 7.076, 17.818], [7.893, 8.873, 19.979], [9.227, 7.207, 21.59], [6.699, 0.207, 21.792], [10.45, 5.714, 19.257], [5.189, 9.158, 19.03], [6.67, 8.756, 17.699], [10.474, 3.708, 23.185], [9.108, 7.231, 19.503], [2.563, 5.46, 22.08], [1.119, 5.461, 23.603], [9.231, 0.212, 21.595], [7.775, 3.892, 18.025], [3.977, 7.206, 21.596], [6.372, 1.955, 23.606], [6.891, 1.989, 17.797], [8.311, 1.991, 19.767], [2.839, 9.009, 19.899], [9.195, 10.492, 19.422], [5.4, 1.908, 19.271], [5.459, 3.476, 17.039], [3.287, 0.631, 17.648], [0.096, 3.52, 18.069], [10.474, 7.208, 23.177], [10.281, 8.773, 19.05], [1.446, 7.209, 21.785], [3.929, 8.956, 23.552], [7.813, 8.957, 22.072], [1.143, 4.629, 14.561], [5.199, 5.309, 19.277], [6.697, 7.208, 21.784], [1.121, 8.955, 23.602], [1.434, 5.29, 17.981], [9.178, 8.959, 23.547], [3.928, 5.461, 23.557], [7.748, 0.029, 18.026], [6.655, 5.605, 15.592], [3.149, 0.682, 13.285], [8.684, 7.006, 15.29], [1.537, 9.296, 17.491], [0.489, 5.737, 16.048], [7.408, 0.166, 14.704], [1.484, 3.1, 15.793], [5.234, 7.121, 17.564], [0.056, 0.791, 18.211], [7.595, 3.966, 14.025], [6.196, 1.909, 10.546], [8.688, 5.572, 12.655], [5.821, 4.102, 11.979], [10.019, 7.696, 12.394], [3.578, 3.346, 15.988], [2.001, 3.478, 11.099], [4.672, 7.361, 15.104]]}, "structure_after_r2SCAN": {"cell_angstrom": [10.5, 10.5, 29.0], "elements": "O O Si O O O O Si Si O O Si O O O Si O O Si Si Si O O Si O O O Si O O Si Si O O O O O Si Si O O O Si Si O O Si O O Si O O O O O O O O O Si O Si Si O O O O Si Si O O Si Hf O O O Hf Hf O O O Hf O Hf O Hf Hf O O Hf Hf O O O O Hf O O O O Hf Hf O Hf Hf O O O O O O O O O Hf Hf Hf Hf O O O O O Hf O O Hf O O O O Hf O O O Hf Hf O O O Hf O O O O Sc Sr Sr O Sr O O O Sr O O O O Sc Sr Sr", "tags": "10001011101011000110110111110011001110110101000100010101111001010000100011221212111121222222212221121212211211221112122212211111111212221122122111111111111111111", "positions_angstrom": [[9.741, 2.008, 11.305], [0.514, 7.755, 8.189], [7.578, 5.099, 6.227], [5.448, 2.96, 7.582], [5.433, 0.635, 16.412], [6.96, 9.418, 6.01], [1.073, 9.486, 13.295], [10.277, 1.959, 12.851], [2.537, 0.595, 9.572], [1.35, 4.02, 5.643], [4.307, 9.262, 12.77], [0.034, 3.964, 6.627], [1.305, 1.539, 9.769], [5.679, 9.829, 10.534], [3.249, 5.728, 5.873], [6.077, 6.374, 8.481], [7.47, 6.648, 5.654], [10.015, 6.105, 10.102], [9.619, 0.625, 10.406], [3.808, 7.034, 6.637], [5.554, 2.392, 11.974], [9.875, 3.22, 13.771], [5.039, 7.69, 5.809], [-0.035, 10.126, 14.366], [1.8, 7.818, 11.466], [3.369, 9.723, 15.175], [8.08, 0.116, 10.698], [5.037, 5.004, 10.852], [6.71, 7.757, 7.914], [0.316, 5.029, 7.819], [6.672, 0.459, 9.983], [4.31, 9.338, 11.18], [4.504, 6.445, 8.011], [2.979, 3.756, 7.714], [9.553, 9.09, 15.119], [3.074, 10.426, 10.987], [1.38, 1.789, 12.808], [4.164, 3.02, 8.539], [0.564, 8.745, 11.917], [0.729, 0.592, 15.377], [4.05, 3.232, 5.391], [2.07, 6.109, 9.496], [5.555, 2.891, 5.975], [3.865, 0.531, 15.957], [9.461, 0.794, 8.821], [3.743, 1.508, 8.947], [9.966, 0.881, 7.292], [0.691, 5.28, 12.302], [0.534, 10.145, 6.979], [2.902, 4.169, 6.123], [2.411, 9.718, 8.719], [6.043, 5.996, 10.061], [6.595, 4.036, 5.463], [9.522, 0.601, 13.428], [0.008, 2.388, 7.015], [0.068, 9.864, 10.87], [3.988, 2.085, 12.148], [3.725, 5.782, 11.478], [4.0, 8.004, 10.285], [0.559, 6.25, 8.83], [9.084, 4.483, 6.062], [9.846, 6.084, 11.78], [1.488, 8.949, 7.633], [4.318, 3.951, 9.842], [8.576, 0.774, 6.482], [6.12, 1.372, 5.8], [6.996, 5.216, 7.763], [7.029, 0.372, 6.736], [2.865, 6.933, 10.659], [2.605, 8.134, 6.747], [6.599, 0.377, 8.361], [6.583, 7.89, 6.29], [3.673, 0.374, 19.148], [2.606, 4.073, 17.504], [5.946, 5.579, 23.182], [1.027, 0.331, 21.376], [3.814, 3.663, 19.033], [2.138, 9.078, 21.658], [6.468, 1.924, 13.181], [8.804, 3.829, 21.178], [3.642, 1.728, 14.861], [10.223, 2.159, 16.374], [6.454, 8.675, 15.441], [8.838, 4.05, 19.068], [3.504, 2.081, 23.146], [3.58, 7.308, 18.898], [10.052, 0.327, 22.763], [3.557, 0.332, 21.182], [8.753, 2.08, 23.138], [2.141, 2.08, 21.667], [7.388, 5.578, 21.654], [8.751, 5.583, 23.134], [5.948, 9.074, 23.183], [2.529, 2.101, 19.61], [0.695, 2.079, 23.19], [4.803, 0.325, 22.767], [3.555, 3.828, 21.183], [2.193, 7.136, 17.435], [2.824, 5.118, 14.545], [6.274, 3.826, 21.375], [6.122, 5.525, 17.351], [4.802, 7.326, 22.76], [8.252, 2.124, 15.958], [4.802, 3.827, 22.768], [7.39, 2.078, 21.66], [7.57, 5.599, 19.57], [2.28, 5.603, 19.525], [1.025, 3.829, 21.377], [7.596, 7.186, 17.439], [7.499, 8.984, 19.535], [8.802, 7.327, 21.171], [6.274, 0.327, 21.373], [10.058, 5.823, 18.933], [4.84, 9.269, 18.714], [6.338, 8.888, 17.404], [10.05, 3.828, 22.766], [8.752, 7.349, 19.113], [2.138, 5.58, 21.66], [0.694, 5.581, 23.184], [8.806, 0.332, 21.175], [7.499, 3.99, 17.601], [3.552, 7.326, 21.176], [5.947, 2.075, 23.186], [6.612, 2.09, 17.556], [7.92, 2.101, 19.345], [2.444, 9.127, 19.492], [8.887, 10.596, 19.034], [5.104, 1.93, 18.999], [5.076, 3.575, 17.003], [2.95, 0.715, 17.286], [-0.179, 3.639, 17.765], [10.049, 7.328, 22.758], [9.937, 8.879, 18.708], [1.021, 7.329, 21.366], [3.504, 9.076, 23.133], [7.388, 9.077, 21.652], [0.877, 4.765, 14.345], [4.794, 5.469, 18.982], [6.272, 7.328, 21.365], [0.696, 9.075, 23.183], [1.129, 5.43, 17.732], [8.754, 9.079, 23.128], [3.503, 5.581, 23.138], [7.51, 0.129, 17.585], [6.29, 5.624, 15.379], [3.014, 0.553, 13.237], [8.341, 7.089, 14.941], [1.195, 9.387, 17.186], [0.106, 5.825, 15.782], [7.284, 0.216, 14.598], [1.298, 3.219, 15.504], [4.921, 7.27, 17.25], [-0.228, 0.924, 17.911], [7.474, 3.918, 14.024], [6.147, 1.909, 10.512], [8.575, 5.588, 12.6], [5.747, 4.089, 11.966], [9.898, 7.688, 12.256], [3.334, 3.575, 15.707], [2.007, 3.432, 11.074], [4.37, 7.485, 14.77]]}, "run_times": ["melt and quench of 2 cells with the learned potential PET-MAD, 64 runs (161 atoms): 1,983 to 5,101 s each on 4 vCPUs (AMD EPYC, Intel Xeon).", "r²SCAN relaxation, 127 runs (161 atoms): 94 to 748 s each on 16 vCPUs (AMD EPYC, Intel Xeon).", "HSE06 single point, 4 runs (161 atoms): 388 to 964 s each on 16 vCPUs (AMD EPYC, Intel Xeon)."]}